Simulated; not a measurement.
{"formula": "K8AuI3Br4", "space_group": "R-3m", "property": "electric field gradients and quadrupole couplings", "method": {"name": "r²SCAN+rVV10", "program": "dft", "known_error": "These runs use's own PAW data, which differ from the ground state's."}, "notes": ["The gradients are for atoms at rest. Vzz is the tensor's principal value of largest size. A coupling is the size of eQVzz/h, for the isotope's tabulated quadrupole moment Q (Stone, IAEA, INDC(NDS)-0833, 2021). A site's number counts its element's sites in the structure's order.", "Spin–orbit coupling is left out, which can move the gradients at and beside Au and I. In our tests it moved some heavy elements' by next to nothing, and Bi's in Bi₂Se₃ by over half.", "The remaining notes are on the crystal's structure and ground state.", "In our tests on compounds of Rh, Ir, Pd, Pt or Au with oxygen or a halogen, the gap in r²SCAN+rVV10 was typically 30 to 50% narrower than HSE06's, which may itself be too wide.", "With spin–orbit coupling a gap in r²SCAN+rVV10 is usually too narrow, so it needn't be nearer the real one than the gap without."], "caution": "Some of these results are doubtful; see the notes after them.", "structure": {"cell": {"a": 9.493, "c": 23.388}, "sites": [["K", "6c", 0, 0, 0.2438], ["K", "18h", 0.1638, 0.8362, 0.0879], ["Au", "3a", 0, 0, 0], ["I", "9e", 0.5, 0, 0], ["Br", "3b", 0, 0, 0.5], ["Br", "9d", 0.5, 0, 0.5]], "relaxed_in": "r²SCAN+rVV10", "starting_structure": "a calculated one from the Alexandria database"}, "values": {"sites": {"K1": {"Vzz_1e21_V_per_m2": 0.033, "asymmetry": 0.0, "isotope": "39K", "quadrupole_coupling_size_MHz": 0.049, "highest_NQR_line_MHz": 0.024}, "K2": {"Vzz_1e21_V_per_m2": 0.35, "asymmetry": 0.09, "isotope": "39K", "quadrupole_coupling_size_MHz": 0.506, "highest_NQR_line_MHz": 0.253}, "Au": {"Vzz_1e21_V_per_m2": 2.46, "asymmetry": 0.0, "Vzz_axis": "along c", "isotope": "197Au", "quadrupole_coupling_size_MHz": 32.6, "highest_NQR_line_MHz": 16.3}, "I": {"Vzz_1e21_V_per_m2": -2.63, "asymmetry": 0.72, "isotope": "127I", "quadrupole_coupling_size_MHz": 43.7, "highest_NQR_line_MHz": 12.1}, "Br1": {"Vzz_1e21_V_per_m2": -1.73, "asymmetry": 0.0, "isotope": "79Br", "quadrupole_coupling_size_MHz": 12.9, "highest_NQR_line_MHz": 6.45}, "Br2": {"Vzz_1e21_V_per_m2": -1.27, "asymmetry": 0.87, "isotope": "79Br", "quadrupole_coupling_size_MHz": 9.46, "highest_NQR_line_MHz": 5.3}}}, "ground_state": {"method": "r²SCAN+rVV10", "program": "dft", "energy_above_hull_meV_per_atom": 25, "magnetic_order": "none"}, "notes_on_the_results": {"notes": ["By Löwdin's projections in the DFT code, Au's d orbitals hold 9.97 electrons, and dxy + dx²−y² − (dxz + dyz)/2 − dz² is 0.00, with z along the axis of Vzz. These counts move charge from anions to cations, so they compare only between sites with like neighbours, and to about 0.03 electron. A positive imbalance makes Vzz more positive, but uneven p orbitals, which aren't counted, often outweigh it.", "The gradient at Au is less sure than the known error says. Those of linear gold(I) were 11 to 38% too small, and those of square-planar gold(III) up to 1.9 mm/s off, most of all where the measured one is near zero.", "Where the asymmetry is near 1, Vzz's sign and axis say little."]}, "run_times": {"this_property": ["r²SCAN+rVV10 single point with electric field gradients (16 atoms, 4×4×4 k-mesh): 68 s on 4 vCPUs (Intel Xeon).", "r²SCAN+rVV10 single point (16 atoms, 4×4×4 k-mesh): 65 s on 4 vCPUs (Intel Xeon).", "Together these used 8.9 vCPU-minutes."]}}